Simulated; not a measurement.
{"formula": "SrCoGe2O6", "space_group": "C2/c", "property": "magnetic ground state among collinear orders", "method": {"name": "r²SCAN+U (U = 2.3 eV on Co)", "program": "dft", "known_error": "On oxides and halides with a U in our tests, it told rightly whether a magnet has a net moment or is an antiferromagnet in 158 of 184, missed measured ordered moments by 0.3 μB on average, and gave an order to 10 of 11 that really have none."}, "notes": ["The moments are spins alone, and a site's is that within a sphere whose radius is about 0.4 of its atom's shortest bond.", "A label such as O1 counts that element's sites, in the structure's order.", "In our tests on oxides, the gap in r²SCAN with a U missed measured ones by 0.5 eV on average, and was about as often too wide as too narrow."], "caution": "Some of these results are doubtful; see the notes after them.", "values": {"magnetic_order": "antiferromagnetic", "kind_of_order_is_decided_in_this_method": true, "net_moment_μB_per_formula_unit": 0.0, "site_moments_μB": {"Co": [2.64, -2.64], "O1": [0.04, -0.04]}, "list_of_orders": [{"order": "the ground state's order (spins opposed in none of the Co–Co pairs at 3.23 Å and all at 5.91 Å)", "energy_meV_per_magnetic_atom": -3.3}, {"order": "spins opposed in half of the Co–Co pairs at 3.23 Å and half at 5.91 Å", "energy_meV_per_magnetic_atom": -2.2}, {"order": "spins opposed in half of the Co–Co pairs at 3.23 Å and all at 5.91 Å", "energy_meV_per_magnetic_atom": -2.2}, {"order": "spins opposed in none of the Co–Co pairs at 3.23 Å and half at 5.91 Å", "energy_meV_per_magnetic_atom": -1.7}, {"order": "spins opposed in all of the Co–Co pairs at 3.23 Å and none at 5.91 Å", "energy_meV_per_magnetic_atom": -1.1}, {"order": "parallel spins", "energy_meV_per_magnetic_atom": 0}]}, "structure": {"cell": {"a": 10.262, "b": 9.272, "c": 5.501, "beta": 105.54}, "sites": [["Sr", "4e", 0, 0.1945, 0.25], ["Co", "4e", 0, 0.5918, 0.25], ["Ge", "8f", 0.2188, 0.0962, 0.7889], ["O", "8f", 0.107, 0.4161, 0.1326], ["O", "8f", 0.1451, 0.0201, 0.0204], ["O", "8f", 0.1445, 0.2598, 0.6897]], "relaxed_in": "r²SCAN+U (U = 2.3 eV on Co)", "starting_structure": "a calculated one from the Materials Cloud three-dimensional crystals database, as copied in the data set Massive Atomic Diversity"}, "ground_state": {"method": "r²SCAN+U", "program": "dft", "energy_above_hull_meV_per_atom": 0}, "notes_on_the_results": {"notes": ["By their coarse meshes of k-points, the list's energies can be several meV off.", "One compound that might be among its lowest competing phases, Co₂₉Ge₁₃O₅₆ (from the Materials Project, space group R3, with 98 atoms in its primitive cell), went uncalculated, so the energy above the hull may be too low.", "Spins are parallel out to 5.50 Å, and opposed in all of the Co–Co pairs at 5.91 Å and in all at 6.92 Å. The spins form alternating (100) layers, 4.9 Å apart.", "This is the lowest state found from 11 collinear starts. The list's distances and energies, per Co, are from rougher runs with fewer k-points, on the structure relaxed from parallel spins. With the full k-points, and relaxed only where that promised a gain, this state lies 3.4 meV per Co below parallel spins. The list leaves out further states, from −1.0 up.", "The electrons with a U may settle in several states, and this is the lowest that a search found in this cell."]}}